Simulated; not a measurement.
{"formula": "C10H12CuN6S2", "space_group": "P2_1/c", "property": "orbital make-up of the electronic states", "method": {"name": "r²SCAN+rVV10, with Löwdin's projections of the states", "program": "our DFT code", "known_error": "In our tests on 61 crystals, our DFT code and VASP agreed within 0.05 eV on a centre and 1 point on a share nine times in ten, but another choice of orbitals often changes a share by 10 to 60% of itself, and typically moves a centre by 0.1 eV, or by 0.3 for an early metal's d and 0.7 for a metal's p."}, "notes": ["Our DFT code projects the states on free atoms' orbitals, made orthogonal by Löwdin's method, and our own script averages over energy, so counts and shares are approximate.", "A shell's centre is the mean energy of the middle 80% of its filled states, over all its element's atoms, and its marks are the means around their 10% and 90% points. Its count includes its share of the bonds, so a formally empty shell has one too.", "What a shell has below the lowest energy that is counted, as in the 2s bands of N, O and F, is left out, so its count can be short.", "Energies are from the valence-band top, and states are counted down to −12 eV. A shell may have gaps between its marks, so its centre is a mean and needn't be a level. Weight in a distant band can pull a mark far out, and the centre too.", "The shares of the highest filled and the lowest empty state are means over any states that are degenerate with them. Those within 0.3 eV can differ, since a flatter band nearby can outweigh that state.", "The rest of the states lies in shells that aren't named, such as most elements' outer s, or in no orbital, as between the atoms. Most metals' empty p shells aren't projected on, so their neighbours' counts and shares take in part of that weight.", "The remaining notes are on the crystal's structure and ground state.", "Without a U, the gap in r²SCAN+rVV10 of a compound with moments on an open d shell can be several times too narrow.", "r²SCAN+rVV10 can choose the wrong magnetic order, or give one to a crystal that really has none."], "caution": "The crystal's structure or ground state is in some doubt; see the notes after the results.", "values": {"filled_shells": {"Cu 3d": {"electrons_per_atom": 9.2, "centre_eV": -2.55, "lower_mark_eV": -5.1, "upper_mark_eV": -1.0}, "C 2p": {"electrons_per_atom": 2.7, "centre_eV": -5.23, "lower_mark_eV": -9.5, "upper_mark_eV": -1.2}, "N 2p": {"electrons_per_atom": 3.5, "centre_eV": -4.74, "lower_mark_eV": -9.1, "upper_mark_eV": -1.0}, "H 1s": {"electrons_per_atom": 0.7, "centre_eV": -6.38, "lower_mark_eV": -9.9, "upper_mark_eV": -4.0}, "S 3p": {"electrons_per_atom": 4.3, "centre_eV": -1.9, "lower_mark_eV": -5.7, "upper_mark_eV": -0.2}}, "shares_within_0.3_eV_of_the_valence_band_top_percent": {"S 3p": 53, "N 2p": 24, "Cu 3d": 14, "C 2p": 6, "the rest": 3}, "shares_within_0.3_eV_of_the_conduction_band_bottom_percent": {"Cu 3d": 59, "N 2p": 19, "S 3p": 3, "C 2p": 3, "H 1s": 1, "the rest": 16}, "shares_of_the_highest_filled_state_percent": {"S 3p": 54, "N 2p": 24, "Cu 3d": 17, "C 2p": 4, "the rest": 1}, "shares_of_the_lowest_empty_state_percent": {"Cu 3d": 59, "N 2p": 19, "C 2p": 3, "S 3p": 3, "H 1s": 1, "the rest": 16}, "other_spins_edge_below_the_valence_band_top_eV": 0.16, "other_spins_edge_above_the_conduction_band_bottom_eV": 2.71, "top_and_bottom_have_opposite_spins": false}, "structure": {"cell": {"a": 5.56, "b": 14.241, "c": 8.328, "beta": 93.41}, "sites": [["Cu", "2a", 0, 0, 0], ["C", "4e", 0.0975, 0.1045, 0.3066], ["C", "4e", 0.1234, 0.1856, 0.5723], ["C", "4e", 0.2189, 0.589, 0.0504], ["C", "4e", 0.2571, 0.5419, 0.1925], ["C", "4e", 0.4442, 0.1182, 0.9392], ["N", "4e", 0.0063, 0.128, 0.4468], ["N", "4e", 0.0577, 0.5518, 0.2811], ["N", "4e", 0.2762, 0.0808, 0.9903], ["H", "4e", 0.0229, 0.2508, 0.5832], ["H", "4e", 0.1299, 0.1475, 0.6859], ["H", "4e", 0.273, 0.1263, 0.2724], ["H", "4e", 0.3056, 0.2016, 0.5398], ["H", "4e", 0.3274, 0.5989, 0.9487], ["H", "4e", 0.413, 0.5029, 0.2367], ["S", "4e", 0.3268, 0.6693, 0.6327]], "relaxed_in": "r²SCAN+rVV10", "starting_structure": "a measured one from the Crystallography Open Database"}, "ground_state": {"method": "r²SCAN+rVV10", "program": "our DFT code", "energy_above_hull_meV_per_atom": 213, "magnetic_order": "ferromagnetic", "kind_of_order_is_decided_in_this_method": false}, "notes_on_the_results": {"notes": ["The remaining notes are on the crystal's structure and ground state.", "Its volume ends 9% smaller than in the measured structure from which it began. The calculation leaves out thermal and zero-point expansion.", "The magnetic order is undecided, since the lowest states are too close to rank with confidence."]}, "run_times": {"this_property": ["Our DFT code, r²SCAN+rVV10 single point with density of states (62 atoms, 45 k-points, 280-point k-mesh for the density of states, spin-polarised): 5.2 min on 16 vCPUs (Intel Xeon)."]}}